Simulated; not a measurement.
{"formula": "IrP2", "space_group": "P2_1/c", "property": "electronic permittivity and Born charges", "method": {"name": "HSE06 perturbation theory, with the ions held, on the structure from r²SCAN", "program": "dft", "known_error": "In our tests of HSE06 on 19 crystals without moments, the electronic permittivity was typically 2% from the measured one, and at worst 35% too low."}, "notes": ["The indices and the reflectance, at normal incidence, hold well below the gap and above the vibrations, and the polarisability is by Clausius and Mossotti's relation. A single permittivity is a mean over directions, and the single index and the reflectance follow from the mean electronic permittivity. The principal indices are listed lowest first, and the birefringence is their spread.", "Tensors have x along a and y in the plane of a and b, and a Born tensor is that of the atom at its site's listed position, with a row for each direction of the field. An element's sites are numbered in the structure's order.", "The structure's stability wasn't tested in HSE06.", "The values leave out spin–orbit coupling."], "caution": "Some of these results are doubtful; see the notes after them.", "values": {"electronic_permittivity": 13.9, "refractive_index": 3.73, "principal_refractive_indices": [3.652, 3.723, 3.801], "birefringence": 0.15, "reflectance_below_the_gap": 0.333, "electronic_polarisability_Å3_per_formula_unit": 8.87, "electronic_permittivity_tensor": [[13.5, 0, 0.4], [0, 13.9, 0], [0.4, 0, 14.2]], "born_charges_e": [{"site": "Ir", "mean": -4.73, "tensor": [[-4.92, -0.2, -0.31], [-0.72, -4.21, 0.44], [0.03, 0.01, -5.07]]}, {"site": "P1", "mean": 2.57, "tensor": [[2.87, -0.16, -0.17], [0.03, 2.31, -0.02], [0.12, -0.12, 2.54]]}, {"site": "P2", "mean": 2.16, "tensor": [[2.04, 0.19, 0.49], [0.17, 1.9, -0.26], [-0.15, -0.15, 2.53]]}]}, "structure": {"cell": {"a": 5.771, "b": 5.806, "c": 5.87, "beta": 111.32}, "sites": [["Ir", "4e", 0.2278, 0.0011, 0.2085], ["P", "4e", 0.1654, 0.1235, 0.8119], ["P", "4e", 0.3422, 0.6183, 0.1298]], "relaxed_in": "r²SCAN", "starting_structure": "a calculated one from the Materials Project"}, "ground_state": {"method": "r²SCAN", "program": "dft", "energy_above_hull_meV_per_atom": 0, "magnetic_order": "none"}, "notes_on_the_results": {"notes": ["Where the gap without exact exchange is narrow or closed, as it is here, HSE06's electronic permittivity can be far off.", "The remaining notes are on the crystal's structure and ground state.", "At its size, the gap in r²SCAN is typically 20 to 40% too narrow, by our tests, and can be under half the real one."]}, "run_times": {"this_property": ["HSE06 single point (12 atoms, 3×3×3 k-mesh): 8 s on 16 vCPUs (AMD EPYC).", "HSE06 DFPT permittivity and Born charges with their ground state (12 atoms, 3×3×3 k-mesh, 6×6×6 k-mesh for the field's response in a reduced basis, 2×2×2 k-mesh for the exact exchange in that response): 18 min on 16 vCPUs (AMD EPYC).", "Together these used 4.9 vCPU-hours."]}}